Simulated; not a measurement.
{"formula": "Mg3WN4", "space_group": "Pmn2_1", "property": "dielectric response", "method": {"name": "r²SCAN perturbation theory, at 0 K", "program": "dft", "known_error": "In our tests against measurements, in r²SCAN, electronic permittivities under 5, in transition metals' compounds, were typically 10% off (4 crystals), and static ones under 20 were 4% off (85, mostly measured at room temperature)."}, "notes": ["The indices and the reflectance, at normal incidence, hold well below the gap and above the vibrations, and the polarisability is by Clausius and Mossotti's relation. A single permittivity is a mean over directions, and the single index and the reflectance follow from the mean electronic permittivity. The principal indices are listed lowest first, and the birefringence is their spread.", "Tensors have x along a and y in the plane of a and b, and a Born tensor is that of the atom at its site's listed position, with a row for each direction of the field. An element's sites are numbered in the structure's order.", "The listed frequencies are harmonic, at Γ and transverse, with each degenerate set given once. Stability away from Γ wasn't calculated.", "The static permittivity is for a cell that keeps its shape, so it leaves out any part from a piezoelectric strain.", "The values leave out spin–orbit coupling.", "The remaining notes are on the crystal's structure and ground state.", "The gap in r²SCAN is typically 20 to 30% too narrow, by our tests."], "structure": {"cell": {"a": 6.734, "b": 5.821, "c": 5.244}, "sites": [["Mg", "2a", 0, 0.1622, 0], ["Mg", "4b", 0.2477, 0.3312, 0.4994], ["W", "2a", 0, 0.8295, 0.4911], ["N", "2a", 0, 0.1361, 0.5978], ["N", "2a", 0, 0.8271, 0.1378], ["N", "4b", 0.2308, 0.6772, 0.5986]], "relaxed_in": "r²SCAN", "starting_structure": "a calculated one from the Open Quantum Materials Database"}, "values": {"static_permittivity": 8.8, "electronic_permittivity": 4.57, "ionic_permittivity": 4.23, "refractive_index": 2.14, "principal_refractive_indices": [2.098, 2.137, 2.176], "birefringence": 0.078, "reflectance_below_the_gap": 0.131, "electronic_polarisability_Å3_per_formula_unit": 13.3, "static_permittivity_tensor": [[8.48, 0, 0], [0, 7.96, 0], [0, 0, 9.95]], "electronic_permittivity_tensor": [[4.57, 0, 0], [0, 4.4, 0], [0, 0, 4.73]], "born_charges_e": [{"site": "Mg1", "mean": 2.07, "tensor": [[2.5, 0, 0], [0, 1.55, 0.09], [0, -0.49, 2.17]]}, {"site": "Mg2", "mean": 2.09, "tensor": [[1.79, -0.26, -0.25], [0.3, 2.33, 0.04], [0.37, -0.25, 2.14]]}, {"site": "W", "mean": 3.14, "tensor": [[3.3, 0, 0], [0, 2.75, 0], [0, 0.08, 3.37]]}, {"site": "N1", "mean": -2.28, "tensor": [[-1.53, 0, 0], [0, -3.43, -0.63], [0, -0.62, -1.87]]}, {"site": "N2", "mean": -2.29, "tensor": [[-1.44, 0, 0], [0, -1.25, 0], [0, -0.05, -4.19]]}, {"site": "N3", "mean": -2.41, "tensor": [[-3.21, 1.12, -0.68], [0.69, -2.15, 0.33], [-0.63, 0.28, -1.88]]}], "infrared_active_frequencies_cm-1": [139, 145, 219, 240, 241, 260, 265, 278, 305, 306, 324, 333, 355, 363, 369, 377, 443, 453, 459, 464, 472, 513, 520, 523, 524, 532, 535, 561, 719, 736, 760, 780, 790, 911, 917], "permittivity_that_each_adds": [0.0, 0.0, 0.0, 0.07, 0.0, 0.07, 0.43, 0.26, 0.0, 0.0, 0.04, 0.29, 0.05, 0.01, 0.2, 0.01, 0.03, 0.03, 0.04, 0.57, 0.0, 0.02, 0.02, 0.32, 0.26, 0.18, 0.02, 0.03, 0.57, 0.0, 0.4, 0.13, 0.18, 0.0, 0.0], "other_optical_frequencies_cm-1": [124, 192, 243, 276, 318, 440, 470, 534, 559, 771], "highest_polar_longitudinal_frequency_cm-1": 917}, "ground_state": {"method": "r²SCAN", "program": "dft", "energy_above_hull_meV_per_atom": 0, "magnetic_order": "none"}, "notes_on_the_results": {"notes": ["Of the 4.23 that the ions add to the mean permittivity, 0.57 comes from the vibration at 464 cm⁻¹ (kinetic energy 80% N and 16% Mg), 0.57 from that at 719 cm⁻¹ (91% N) and 0.43 from that at 265 cm⁻¹ (64% Mg and 30% W). The polar vibrations' mean frequency, weighted by what each adds and taken over inverse squares, is 416 cm⁻¹.", "The lowest optical vibration's kinetic energy is 75% W, 14% N and 12% Mg, and the highest one's 98% N."]}, "run_times": {"this_property": ["r²SCAN DFPT Γ-point phonons, permittivity and Born charges with their ground state (16 atoms, 48 k-points, 192-point k-mesh for the field's response in a reduced basis): 7.6 min on 16 vCPUs (AMD EPYC)."]}}